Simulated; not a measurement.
{"formula": "NbCo8", "space_group": "I4/mmm", "property": "magnetic ground state among collinear orders", "method": {"name": "r²SCAN", "program": "dft", "known_error": "On metals of V to Ni other than oxides and halides in our tests, it told rightly whether a magnet has a net moment or is an antiferromagnet in 82 of 96, made strong magnets' net moments 14% too large on average, and gave moments to 13 of 22 that have no magnetic order. Its competing phases and elements may have used any of our builds. Put on one zero, their energies agreed within 0.13 meV per atom in nine of ten, but about one magnetic run in fifty ended in another state."}, "notes": ["The moments are spins alone, and a site's is that within a sphere whose radius is about 0.4 of its atom's shortest bond.", "A label such as Co1 counts that element's sites, in the structure's order.", "Moments that are too large can reverse the polarisation's sign, as they do in iron.", "r²SCAN puts the magnetic metals Cr, Fe and Co too low in energy beside many of their compounds, so one that has been made can seem unstable, most of all where that element is among its competing phases.", "In our tests r²SCAN made most magnetic metals' net moments too large, a few by over half. A weak moment can be several times too large, and even a large one may not be real."], "caution": "Some of these results are doubtful; see the notes after them.", "structure": {"cell": {"a": 7.587, "c": 3.585}, "sites": [["Nb", "2a", 0, 0, 0], ["Co", "8h", 0.3255, 0.3255, 0], ["Co", "8i", 0.3418, 0, 0]], "relaxed_in": "r²SCAN", "starting_structure": "a calculated one from the Alexandria database"}, "values": {"magnetic_order": "ferrimagnetic", "kind_of_order_is_decided_in_this_method": true, "net_moment_μB_per_formula_unit": 12.12, "magnetisation_T": 1.37, "site_moments_μB": {"Nb": -0.5, "Co1": 1.7, "Co2": 1.74}, "spin_polarisation_at_fermi_level_percent": -56, "list_of_orders": [{"order": "parallel spins on Co1 and Co2 with Nb opposed", "energy_meV_per_magnetic_atom": 0}, {"order": "spins opposed in none of the Co2–Co2 pairs at 2.40 Å, none of the Co1–Co1 pairs at 2.42 Å, all of the Co2–Co2 pairs at 2.47 Å and half of the Co1–Co2 pairs at 2.47 Å", "energy_meV_per_magnetic_atom": 138}, {"order": "spins opposed in none of the Co2–Co2 pairs at 2.40 Å, half of the Co1–Co1 pairs at 2.42 Å, half of the Co2–Co2 pairs at 2.47 Å and none of the Co1–Co2 pairs at 2.47 Å", "energy_meV_per_magnetic_atom": 148}, {"order": "spins opposed in all of the Co2–Co2 pairs at 2.40 Å, none of the Co1–Co1 pairs at 2.42 Å, half of the Co2–Co2 pairs at 2.47 Å and half of the Co1–Co2 pairs at 2.47 Å", "energy_meV_per_magnetic_atom": 157}]}, "ground_state": {"method": "r²SCAN", "program": "dft", "energy_above_hull_meV_per_atom": 89}, "notes_on_the_results": {"notes": ["By their coarse meshes of k-points, the list's energies can be several meV off.", "The polarisation is averaged over about 0.1 eV, and is negative since it favours the minority spin.", "This is the lowest state found from 12 collinear starts. The list's distances and energies, per Co, are from rougher runs with fewer k-points, on the structure relaxed from parallel spins. With the two compared states relaxed and with the full k-points, the best other state whose large spins aren't parallel lies 115 meV per Co higher. The list leaves out further states, from +160 up."]}}